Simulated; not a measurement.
{"formula": "KCuCl3", "space_group": "P2_1/c", "property": "band gap and magnetic moments under pressure", "method": {"name": "r²SCAN+rVV10, from cells of slightly less and more volume with the shape and atoms relaxed, at 0 K", "program": "dft", "known_error": "In our tests of r²SCAN on nine mostly stiff crystals without moments, the gap's dE/d ln V was on average 1.0 eV from the measured one and its dE/dP 7 meV per GPa, though a soft crystal's error per GPa can be many times that, and those tests say nothing of a magnet's slopes."}, "notes": ["The remaining notes are on the crystal's structure and ground state.", "Without a U, the gap in r²SCAN+rVV10 of a compound with moments on an open d shell can be several times too narrow.", "r²SCAN+rVV10 can choose the wrong magnetic order, or give one to a crystal that really has none."], "caution": "Some of these results are doubtful; see the notes after them.", "structure": {"cell": {"a": 3.902, "b": 12.196, "c": 10.529, "beta": 76.25}, "sites": [["K", "4e", 0.4972, 0.1647, -0.0064], ["Cu", "4e", 0.222, 0.0508, 0.6361], ["Cl", "4e", -0.1476, 0.1962, 0.6767], ["Cl", "4e", 0.1, 0.4984, 0.3459], ["Cl", "4e", 0.3613, 0.0878, 0.4164]], "relaxed_in": "r²SCAN+rVV10", "starting_structure": "a calculated one from the Materials Project"}, "values": {"gap_slope_with_pressure_meV_per_GPa": -14.1, "gap_slope_with_log_volume_eV": 0.28, "least_direct_gap_slope_with_log_volume_eV": 0.17, "log_moment_slope_with_log_volume": 0.05, "hydrostatic_bulk_modulus_GPa": 19.9}, "ground_state": {"method": "r²SCAN+rVV10", "program": "dft", "energy_above_hull_meV_per_atom": 22, "band_gap_eV": 1.27, "magnetic_order": "antiferromagnetic"}, "notes_on_the_results": {"notes": ["With 2% less and more volume (steps of 0.02 in ln V), and the shape and atoms relaxed, in the same magnetic order, the pressure changes by +0.42 and −0.37 GPa, which is a bulk modulus of 19.9 GPa. Each 1% of volume changes a by 0.55%, b by 0.31% and c by 0.19%, and the angles too.", "The r²SCAN+rVV10 gap changes by −6 meV when squeezed and by +5 meV when stretched, so dE/d ln V is 0.28 eV and dE/dP is −14.1 meV per GPa.", "The least direct gap changes by −3 meV when squeezed and by +3 meV when stretched, so its dE/d ln V is 0.17 eV and its dE/dP is −8.3 meV per GPa.", "The integral of the spin density's size, which is 0.20 μB per atom, changes by −0.10% when squeezed and by +0.10% when stretched, so d ln m/d ln V is 0.05.", "A slope of under 1 eV in the volume is within the method's error, so even its sign is unsure.", "The remaining notes are on the crystal's structure and ground state.", "The crystal's relaxation moved far from the starting structure.", "The crystal lies 22 meV per atom above another structure of this formula, a measured one (COD 1528208) in space group P2_1/c too but with its atoms arranged differently."]}, "run_times": {"this_property": ["r²SCAN+rVV10 relaxation in a fixed cell, 7 runs (20 atoms, 84 k-points, spin-polarised): from 49 s (1 step) to 1.7 min (4 steps) on 16 vCPUs (AMD EPYC), summing to 10 min.", "r²SCAN+rVV10 single point with band energies, 3 runs (20 atoms, 84 k-points, bands at 34 k-points, spin-polarised): 52 to 54 s each on 16 vCPUs (AMD EPYC), summing to 2.6 min.", "Together these used 3.4 vCPU-hours."]}}